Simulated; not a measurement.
{"film": "amorphous In–Ga–Zn oxide (In:Ga:Zn = 1:4:1)", "defect": "one added H", "method": "Plane-wave PAW DFT in VASP 6.6.1, with the potentials In_d, Ga_d_GW, Zn, O and H, at 450 eV, in a periodic amorphous cell of about 72 metal atoms, made self-consistent at the one k-point (¼, ¼, ¼). Each run begins with a rough one in PBEsol, which in a charged cell gives a BRMIX warning, as it starts from neutral atoms. Every run is a single point at a structure that r²SCAN relaxed in our DFT code, in a cell that a learned potential had quenched. A defect's structure is a minimum from a search about one site. It needn't be the lowest there, nor its charge the stable one. The cell has one defect for about 100 O, and a uniform background cancels any charge. Its O are matched to the perfect film's by the least movement, which also names any vacant site, and a distance from the defect is from the nearest of that site and its H. r²SCAN and LAK are meta-GGAs, and HSE06 is a screened hybrid. A quadrupole coupling, as NMR sees it, is C_Q = eQV_zz/h, where V_zz is the largest principal value in size of the electric field gradient at the nucleus, with the atoms at rest and no spin. η is that tensor's asymmetry, from 0 to 1, and near 1 the sign of C_Q means little. Q is 2.85783 for ²H, −25.58 for ¹⁷O, 772 for ¹¹⁵In, 107 for ⁷¹Ga and 122 for ⁶⁷Zn, in mb (Pyykkö, Mol. Phys. 116, 1328, 2018), the last good to 8%. The cores are frozen, so their polarisation is left out. The atoms described are any H, any hydroxyl's O, the nearest metal to any H on metal and, where electrons are trapped, the nearby metal or pair of metals whose spheres gain most s electrons in r²SCAN. Beside an H, those must also match the metals that hold the electrons in our DFT code. If that leaves no O or no metal, the most changed one is added, which is that within 4 Å whose 1s level the defect moves most, up or down. In, Ga and Zn count as bonded to O within 2.65, 2.35 and 2.5 Å, and to H within 2.45, 2.2 and 2.25, and H to O within 1.3.", "film's_making": "The film is modelled by 8 cubic, periodic and stoichiometric cells of 174 atoms, with no surface and no hydrogen of their own. A learned potential cooled each from a melt, at 10 K/ps from 1,900 to 700 K, at no pressure. r²SCAN relaxed the cells to zero pressure, though a cube keeps a shear stress of about 1 GPa, and aged them: it put a vacancy (neutral, and +2) or a proton at each O, or a hydride beside each metal atom, relaxed, undid that and relaxed again, and kept any form that was over 0.04 eV lower with no O–O or metal–metal bond. A wider search can still find lower ones. A sputtered or ALD film isn't made so, and its structure may differ.", "known_errors": "Against PySCF's r²SCAN with all electrons in 11 small molecules, the gradients at In, Ga and Zn were on average 10 to 12% too small with the usual potentials, and 2 to 4% with semicore ones, which free the next s and p shells. With either they were about 4% too small at O, and 3% too large at H. In four cells of amorphous InGaZnO₄, semicore potentials raised In's by 10%, Ga's by 9% and Zn's by 4%. No value here is corrected for that. In five defects' cells with the usual potentials, a cutoff of 600 eV or four k-points moved an element's in r²SCAN by under 1% on average. No larger cell was tried, and no second code has repeated a film.", "lab_check": "Against seven measured couplings of Zn, Ga and O in crystalline oxides and hydroxides, r²SCAN's median miss was 20%, which misses our bar of 15%, LAK's 20% and HSE06's 18%. r²SCAN's were 20 to 26% too small at three Ga, 43% at the one Zn, and up to 17% too large at three O. With semicore potentials, which we tried afterwards, its median miss was 18%. We found none at In or H, or in a film.", "series": "Quadrupole couplings: added H atoms in amorphous In–Ga–Zn oxide (In:Ga:Zn = 1:4:1)", "cell": {"name": "cell 7, site 89", "atoms_with_no_defect": "In12 Ga48 Zn12 O102", "side_Å": 12.89, "film's_density_g/cm³": 5.53}, "charge": "−1", "hydrogen_is": "a hydroxyl", "atoms_within_4_Å_of_the_defect_or_described_below,_by_their_numbers_in_this_cell,_xyz_in_Å": "H 174: 0.00 0.00 0.00; O 143: 0.45 -0.50 0.76; O 113: -0.47 0.19 -1.46; Ga 57: 1.54 -1.59 -0.27; O 111: -1.73 0.43 1.88; Ga 30: -0.75 -1.16 2.34; Ga 28: -1.59 1.61 -1.56; Ga 33: -1.27 -1.30 -2.12; O 124: 2.46 -0.54 -1.41; In 2: 2.00 0.63 2.16; O 136: 0.57 -2.74 -1.29; O 117: -1.15 2.87 -0.32; O 147: -2.55 -1.78 -0.89; O 89: -0.09 -2.78 1.70; O 100: 0.51 2.22 2.41; In 7: -3.27 -0.33 0.66; Zn 66: 3.30 0.66 -0.10; Ga 39: -1.31 2.11 2.61; O 106: 0.63 -0.46 3.53; O 122: 1.25 2.81 -2.02; O 115: -3.37 1.03 -1.08; O 118: 2.95 -2.59 0.53", "about_this_form": ["A wider search in r²SCAN has since found a lower form at this site and charge.", "Its H is bonded as at charge +1, and metals nearby trap the two further electrons. Except in Ga-rich films with no In, such forms nearly always lie over their site's form at +1 in HSE06, even with the Fermi level at the conduction edge.", "The film doesn't go back once this defect is undone, so its changes include a lasting rearrangement."], "nuclei": [{"nucleus": "²H of atom 174", "is": "a hydroxyl's H", "neighbours_(and_how_many_O_each_metal_has)": "nearest O at 1.014 and 1.55 Å; its O has Ga at 1.85 Å (4 O), Ga at 2.10 Å (5 O), In at 2.37 Å (5 O)", "C_Q_MHz": {"r²SCAN": 0.168, "LAK": 0.164, "HSE06": 0.168}, "η": {"r²SCAN": 0.08, "LAK": 0.09, "HSE06": 0.08}}, {"nucleus": "¹⁷O of atom 143", "is": "a hydroxyl's O", "neighbours_(and_how_many_O_each_metal_has)": "Ga at 1.85 Å (4 O), Ga at 2.10 Å (5 O), In at 2.37 Å (5 O); H at 1.014 Å", "from_the_defect_Å": 1.01, "in_the_perfect_film": "Ga at 1.83 Å (5 O), Zn at 1.97 Å (4 O), In at 2.00 Å (5 O)", "moved_from_there_Å": 1.58, "in_the_perfect_film_in_r²SCAN": {"C_Q_MHz": 5.73, "η": 0.43}, "C_Q_MHz": {"r²SCAN": 4.69, "LAK": 4.71, "HSE06": 4.89}, "η": {"r²SCAN": 0.59, "LAK": 0.69, "HSE06": 0.55}}, {"nucleus": "¹¹⁵In of atom 2", "is": "a metal with a share of the trapped electrons", "neighbours": "O at 2.19, 2.22, 2.23, 2.37 and 2.49 Å; nearest metal Zn at 2.61 Å", "from_the_defect_Å": 3.01, "in_the_perfect_film": "O at 2.00, 2.08, 2.09, 2.10 and 2.24 Å; nearest metal Ga at 3.02 Å", "moved_from_there_Å": 0.49, "s_electrons_gained_in_r²SCAN": 0.14, "in_the_perfect_film_in_r²SCAN": {"C_Q_MHz": 138, "η": 0.72}, "C_Q_MHz": {"r²SCAN": -325, "LAK": -335, "HSE06": -350}, "η": {"r²SCAN": 0.47, "LAK": 0.44, "HSE06": 0.45}}, {"nucleus": "⁶⁷Zn of atom 66", "is": "a metal with a share of the trapped electrons", "neighbours": "O at 1.90, 1.96 and 2.10 Å; nearest metal In at 2.61 Å", "from_the_defect_Å": 3.37, "in_the_perfect_film": "O at 1.85, 1.97, 1.99 and 2.07 Å; nearest metal Ga at 2.79 Å", "moved_from_there_Å": 0.53, "s_electrons_gained_in_r²SCAN": 0.08, "in_the_perfect_film_in_r²SCAN": {"C_Q_MHz": 40.1, "η": 0.58}, "C_Q_MHz": {"r²SCAN": 25.3, "LAK": 26.0, "HSE06": 26.3}, "η": {"r²SCAN": 0.18, "LAK": 0.12, "HSE06": 0.12}}], "other_atoms_within_4_Å": {"columns": "the atom (and its neighbours), its distance from the defect in Å, C_Q in MHz in the perfect film in r²SCAN, the same here in r²SCAN, LAK and HSE06, and η here in r²SCAN", "rows": ["O 113 (Ga2, was Ga3) 1.55 5.09 -4.24 -4.04 -4.39 0.81", "Ga 57 (4 O, was 5 O) 2.23 -31.9 11.7 11.7 12.2 0.11", "O 111 (InGa2) 2.59 5.38 6.47 6.10 6.68 0.36", "Ga 30 (5 O) 2.72 -15.5 -22.9 -23.3 -23.8 0.41", "Ga 28 (4 O) 2.75 -17.0 -16.9 -16.9 -17.5 0.37", "Ga 33 (4 O, was 5 O) 2.79 21.5 27.9 28.4 28.8 0.40", "O 124 (GaZn2, was Ga2Zn2) 2.89 -1.56 4.82 4.54 4.92 0.76", "O 136 (Ga2Zn, was Ga3Zn) 3.08 -3.04 -3.18 -3.04 -3.35 0.33", "O 117 (InGa2) 3.11 5.02 4.64 4.32 4.83 0.66", "O 147 (In2GaZn) 3.23 -3.28 -2.95 -2.79 -3.07 0.43", "O 89 (Ga2Zn, was Ga2) 3.26 5.80 4.99 4.76 5.18 0.54", "O 100 (InGa2) 3.32 5.08 4.97 4.62 5.16 0.72", "In 7 (6 O) 3.35 108 135 134 142 0.40", "Ga 39 (4 O) 3.60 7.4 7.7 7.7 7.9 0.90", "O 106 (In3Ga) 3.61 2.40 2.74 2.61 2.88 0.57", "O 122 (InGa2) 3.68 4.51 5.24 4.87 5.45 0.78", "O 115 (In2Ga2) 3.69 4.57 4.30 4.07 4.44 0.27", "O 118 (Ga3) 3.96 5.36 6.19 5.84 6.39 0.19"]}, "run_times": ["r²SCAN ground state, with core levels and field gradients, in VASP, 2 runs (174 to 175 atoms): 732 to 881 s each on 16 vCPUs (AMD EPYC).", "LAK ground state, with core levels and field gradients, in VASP (175 atoms): 928 s on 16 vCPUs (AMD EPYC).", "HSE06 ground state, with core levels and field gradients, in VASP (175 atoms): 3,884 s on 16 vCPUs (AMD EPYC)."]}